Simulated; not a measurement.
{"formula": "Ac3Cu2RuO9", "space_group": "C2/m", "property": "relaxed structure and formation energy", "method": {"name": "r²SCAN+U (U = 3 eV on Cu)", "program": "dft", "known_error": "On oxides, oxysalts and halides of mono- and divalent Cu in our tests, each left out of the fit of its elements' energies, it missed measured formation enthalpies by 0.02 eV per atom on average."}, "notes": ["A learned potential took the relaxation's first steps, and DFT finished it. No distortion of lower symmetry was looked for, except any that an order of spins or orbitals brings, so the crystal may be unstable against one.", "The values with spin–orbit coupling rest on a further run, with no atom moved and the spins started along c. All the others leave it out.", "The hull is built from a list of measured and predicted phases of these elements, in the same method. Most of those were relaxed by a learned potential and then loosely by DFT, which in a few left the potential's cell as it was.", "The energies of the metals with a U, and of O₂, F₂ and Cl₂, each have a shift that is fitted to measured formation enthalpies.", "A label such as Ac1 counts that element's sites, in the structure's order.", "Our list of phases has no other structure of this formula, so none was compared.", "Actinium has no stable isotope, so this crystal is radioactive.", "Its band edges weren't searched for again with spin–orbit coupling, so its gap with that may be too wide. Its two gaps alone don't show whether spin–orbit coupling has inverted the bands.", "The magnetic orders were compared without spin–orbit coupling, which is strong on Ru, and can change which is lowest.", "r²SCAN+U can choose the wrong magnetic order, or give one to a crystal that really has none.", "With a U, an order of the d orbitals can distort a crystal far more than it really does."], "caution": "Some of these results are doubtful; see the notes after them.", "structure": {"cell": {"a": 9.641, "b": 5.74, "c": 6.977, "beta": 92.98}, "sites": [["Cu", "4i", 0.3373, 0, 0.8306], ["Ac", "2a", 0, 0, 0], ["Ac", "4i", 0.3324, 0, 0.3033], ["Ru", "2c", 0, 0, 0.5], ["O", "2b", 0, 0.5, 0], ["O", "4e", 0.25, 0.25, 0], ["O", "4i", 0.1873, 0, 0.6254], ["O", "8j", 0.0568, 0.2367, 0.3223]], "relaxed_in": "r²SCAN+U (U = 3 eV on Cu)", "before_relaxation": {"source": "a calculated one from the Alexandria database", "space_group": "P-3m1", "cell": {"a": 5.656, "c": 6.971}, "sites": [["Cu", "2d", "1/3", "2/3", 0.1629], ["Ac", "1a", 0, 0, 0], ["Ac", "2d", "1/3", "2/3", 0.6852], ["Ru", "1b", 0, 0, 0.5], ["O", "3e", 0.5, 0, 0], ["O", "6i", 0.1635, 0.8365, 0.3339]]}}, "values": {"formation_energy_eV_per_atom": -2.412, "energy_above_hull_meV_per_atom": 14, "band_gap_eV": 0.0, "states_at_fermi_level_per_eV_per_atom": 0.05, "unenhanced_sommerfeld_coefficient_mJ_per_K2_per_mol_of_atoms": 0.12, "density_g_per_cm3": 9.07, "volume_Å3_per_atom": 12.85, "magnetic_order": "antiferromagnetic", "kind_of_order_is_decided_in_this_method": false, "net_moment_μB_per_formula_unit": 0.0, "formation_energy_with_spin_orbit_eV_per_atom": -2.408, "band_gap_with_spin_orbit_eV": 0.05, "dimensions_of_bonding": 3, "is_polar": false, "nearest_neighbours_Å": {"Cu–O": 1.91, "Ru–O": 1.94, "Ac–O": 2.64}, "neighbours": {"Cu": "6 O at 1.91 to 2.14 Å [CuO₆ octahedron, uneven bonds, angles 85 to 96°]", "Ac1": "12 O (10 at 2.66 to 2.87 and 2 at 3.25 Å) [AcO₁₂ cuboctahedron]", "Ac2": "12 O at 2.64 to 3.16 Å [AcO₁₂ cuboctahedron]", "Ru": "6 O (4 at 1.94 and 2 at 1.97 Å) [RuO₆ octahedron]", "O1 and O2": "2 Cu at 1.91 to 2.07 Å (180° apart) and 4 Ac at 2.64 to 2.87 Å", "O3": "1 Ru at 1.97 Å, 1 Cu at 1.98 Å (Ru–O–Cu 160°) and 4 Ac (1 at 2.71, 2 at 2.92 and 1 at 3.25 Å)", "O4": "1 Ru at 1.94 Å, 1 Cu at 2.14 Å (Ru–O–Cu 167°) and 4 Ac (2 at 2.64 to 2.66 and 2 at 2.99 to 3.16 Å)"}, "shortest_distances_of_other_pairs_Å": {"Cu–Ac": 3.3, "Ac–Ru": 3.49, "Ac–Ac": 3.75, "Cu–Cu": 3.83, "Cu–Ru": 3.89}, "lowest_mixture_of_other_formulas": [{"formula": "Ac3RuO7", "space_group": "Cmcm", "share_of_atoms": 0.733, "formation_energy_eV_per_atom": -3.012, "structure_is_by_analogy": true}, {"formula": "CuO", "space_group": "C2/c", "share_of_atoms": 0.267, "formation_energy_eV_per_atom": -0.813, "structure_is_from": "the Materials Project"}], "energy_above_that_mixture_meV_per_atom": 14}, "notes_on_the_results": {"notes": ["The states at the Fermi level are averaged over about 0.1 eV. Its bands overlap so little that this average may be what gives it most of them, so they and the Sommerfeld coefficient are only rough.", "The crystal's relaxation began in space group P-3m1 with 15 atoms in the primitive cell, and didn't keep that symmetry.", "Through its 6 O, Cu shares faces with 8 Ac, and corners with 3 Cu (Cu–O–Cu 180°) and 3 Ru. Through its 12 O, Ac1 shares faces with 6 Cu, 6 Ac and 2 Ru, and corners with 12 Ac. Through its 12 O, Ac2 shares faces with 5 Cu, 6 Ac and 3 Ru, and corners with 12 Ac. Through its 6 O, Ru shares faces with 8 Ac, and corners with 6 Cu.", "The formation energy is relative to Cu's fitted energy, fcc Ac, hcp Ru and O₂'s fitted energy.", "Against the structure on which the magnetic orders were first compared, the lowest one's relaxation strains the crystal by up to 3.2% and shifts atoms by up to 0.36 Å.", "The magnetic order is in doubt, since the runs that ranked the orders may have filled the orbitals differently.", "Occupations of the d shells' natural orbitals, out of 1 for each spin, with U = 3 eV on Cu: Cu, majority 1.00 × 2, 0.99 × 2, 0.98 and minority 0.99 × 3, 0.97, 0.39.", "The electrons with a U may settle in several states, and this is the lowest that a search found in this cell. The orbitals with a U have less symmetry than the starting structure, and the atoms were free to follow.", "Any gap is under 0.05 eV, as the valence and conduction bands touch or nearly do.", "The crystal comes out as a metal with its U, which suits insulators: a U favours moments, and an order of charges or orbitals that would open a gap can be missed."]}, "run_times": {"relaxation_and_ground_state": ["The learned potential PET-MAD, first guess at the structure, which DFT may not use (15 atoms): 20 s on 4 vCPUs (AMD EPYC).", "r²SCAN+U single point, 14 runs: from 40 s (15 atoms, 144 k-points, light settings) to 7.1 min (15 atoms, 4×4×4 k-mesh, spin-polarised) on 4 vCPUs (Intel Xeon), summing to 37 min.", "r²SCAN+U single point, 16 runs (spin-polarised): from 21 s (15 atoms, 240 k-points, light settings) to 17 min (30 atoms, 432 k-points) on 16 vCPUs, summing to 42 min.", "r²SCAN+U search for the lowest filling of the orbitals, 3 runs (spin-polarised, light settings): from 75 s (30 atoms, 12 k-points) to 3.4 min (15 atoms, 18 k-points) on 4 vCPUs (Intel Xeon), summing to 6.3 min.", "r²SCAN+U relaxation, 5 runs (spin-polarised): from 69 s (15 atoms, 288 k-points, 7 steps) to 1.7 h (60 atoms, 24 k-points, 26 steps) on 16 vCPUs, summing to 2.4 h.", "r²SCAN+U single point with band energies, 2 runs (30 atoms, 432 k-points, spin-polarised): 11 min (bands at 11 k-points) and 14 min (bands at 164 k-points) on 16 vCPUs (Intel Xeon).", "r²SCAN+U single point with density of states (30 atoms, 45 k-points, 360-point k-mesh for the density of states, spin-polarised): 4.1 min on 16 vCPUs (Intel Xeon).", "r²SCAN+U+SOC single point with density of states (30 atoms, 45 k-points, 360-point k-mesh for the density of states): 23 min on 32 vCPUs (Intel Xeon).", "r²SCAN+U+SOC single point with band energies (30 atoms, 45 k-points, bands at 11 k-points): 14 min on 16 vCPUs (Intel Xeon).", "Together these used 76 vCPU-hours."]}}